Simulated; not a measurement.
{"formula": "InNbS2", "space_group": "P-6m2", "property": "optical response and colour of a metal", "method": {"name": "r²SCAN", "program": "dft", "known_error": "In our tests on 21 metals, its reflectance near 633 nm missed the measured one by 4 percentage points in the median, but by 19 to 28 in copper, TiN and AuAl₂, and in an earlier test by 38 in VN."}, "notes": ["The spectrum is that of independent particles, without local fields or spin–orbit coupling. The free electrons' damping isn't calculated, but taken as 0.1 eV. The transitions between bands are smeared by 0.1 eV, and their lifetimes, which would smooth peaks and dips, are left out.", "A reflectance is a flat surface's at normal incidence, and the colour is that of its mirror reflection in daylight. They and ε are means over polarisations. The film is free-standing and has that mean ε, and the sunlight is AM1.5G. The sphere is far smaller than the wavelength, and a value for a range is a mean over photon energy. The dip is the lowest clear local minimum from 390 to 750 nm, and its place is only rough.", "The lowest plasmon is taken as the first energy at which ε₁ rises through zero with an ε₂ under 2, or under 5 if that zero is sharp. The strongest peak of energy loss can lie far higher. Over 8 eV ε₁ often grazes zero, so the plasmon can be many eV wide, and another zero could have counted. Its energy hasn't been tested against measurement."], "values": {"unscreened_plasma_energy_of_free_electrons_eV": 3.12, "least_unscreened_plasma_energy_over_polarisations_eV": 2.59, "polarisation_of_plasmon_and_onset": "across c", "lowest_plasmon_eV": 19.43, "interband_onset_eV": null, "reflectance_percent": {"450 nm": 41, "550 nm": 36, "633 nm": 38, "650 nm": 34}, "permittivity_at_633_nm": {"ε1": 7.6, "ε2": 10}, "dip_in_reflectance": {"wavelength_nm": 680, "reflectance_percent": 29}, "interband_ε2": {"0.5 eV": 53, "0.75 eV": 38, "1 eV": 33, "1.25 eV": 16, "1.5 eV": 6.5, "2 eV": 11, "3 eV": 11, "5 eV": 12}, "colour_CIELAB": {"L*": 68, "a*": 3, "b*": -4, "C*": 5}, "sunlight_absorbed_by_an_opaque_piece_percent": 52, "daylight_through_a_10_nm_film_percent": 42, "width_of_hyperbolic_range_eV": 0.24, "absorption_of_a_small_sphere_in_water_um2_per_um3": {"400 to 700 nm": 14, "700 to 1350 nm": 8.9}, "mean_interband_ε2_from_800_to_2500_nm": 28}, "structure": {"cell": {"a": 3.324, "c": 8.716}, "sites": [["In", "1a", 0, 0, 0], ["Nb", "1d", "1/3", "2/3", 0.5], ["S", "2g", 0, 0, 0.3212]], "relaxed_in": "r²SCAN", "starting_structure": "a calculated one from the Materials Project"}, "ground_state": {"method": "r²SCAN", "program": "dft", "energy_above_hull_meV_per_atom": 0, "magnetic_order": "none"}, "notes_on_the_results": {"notes": ["The free electrons' plasma energy is 3.12 eV (3.4 across c and 2.6 along c). The plasmon is given for light polarised across c, where the crystal conducts best. That polarisation's ε₁ first rises through zero at 1.77 eV, but with an ε₂ of 5.9 that is too damped to count as a plasmon. The lowest zero that is sharp, or has little loss, is the plasmon at 19.43 eV.", "Up to 8 eV, the mean ε₂ of the transitions between bands has local peaks of 54 at 0.5 eV, 12 at 3.0 eV, 12 at 4.8 eV and 11 at 6.1 eV. For light polarised across c, the ε₂ of the transitions between bands is already over 1 at 0.3 eV, the lowest energy that is looked at, so no onset is given. A clear window, in which it stays under 1 just above the plasmon, is looked for only where the plasmon lies under 5 eV.", "At 633 nm, depending on the polarisation, it reflects 39% across c and 36% along c, a contrast of 4 points by the unrounded values.", "Between 0.5 and 5 eV, a small sphere of it in water absorbs with its most prominent peak at 3.80 eV, where its cross-section for each volume is 49 μm² per μm³ and ε is −0.59 + 4.7i for the polarisation that absorbs most. The sphere's plasmon needs ε₁ near −3.5 and a small ε₂.", "From 1.33 eV to 1.57 eV the crystal is hyperbolic: ε₁ is negative for one polarisation and positive for another, and in both larger in size than ε₂. The loss matters least at 1.40 eV, where ε is −15 + 12i across c and 5.0 + 3.5i along c. Its lower end is set by the positive ε₁, where ε is 3.9 + 4.1i along c. Its upper end is set by the negative ε₁, where ε is −7.2 + 7.3i across c."]}, "run_times": {"this_property": ["r²SCAN single point with independent-particle optics (4 atoms, 845 k-points, 30 empty bands): 10 min on 4 vCPUs (AMD EPYC)."]}}